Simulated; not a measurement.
{"formula": "Sc2V4Zn3N3", "space_group": "C2/c", "property": "Bader charges", "method": {"name": "r²SCAN, with Bader's analysis of the density", "program": "our DFT code", "known_error": "In our tests on over 100 crystals, our DFT code's and VASP's mean charges of an element differed by 0.01 e in the median, and by about 0.3 e at most, in perchlorates, where our DFT code's match a calculation with all the electrons."}, "notes": ["A Bader charge is not an oxidation state: in a salt it's usually smaller, and in an alloy it also counts how the atoms share the space.", "Our own script averages the atoms' charges, and gives any maximum of the density on a bond between two like atoms of a non-metal or metalloid to those atoms.", "Electrons between the atoms, as in an electride, count as an atom's unless the density has a maximum there."], "values": {"mean_charges_e": {"Sc": 1.62, "V": 1.14, "Zn": -0.81, "N": -1.78}, "mean_basin_volumes_Å3": {"Sc": 10.5, "V": 10.2, "Zn": 18.6, "N": 10.7}}, "structure": {"cell": {"a": 8.988, "b": 5.197, "c": 13.176, "beta": 103.36}, "sites": [["Sc", "8f", 0.0422, 0.0796, 0.8894], ["V", "8f", 0.1082, 0.4132, 0.073], ["V", "8f", 0.2269, 0.4187, 0.4271], ["Zn", "4e", 0, 0.4366, 0.25], ["Zn", "8f", 0.2413, 0.1579, 0.2504], ["N", "4c", 0.25, 0.25, 0], ["N", "8f", 0.0816, 0.2449, 0.5001]], "relaxed_in": "r²SCAN", "starting_structure": "a calculated one from the Open Quantum Materials Database"}, "ground_state": {"method": "r²SCAN", "program": "our DFT code", "energy_above_hull_meV_per_atom": 66, "magnetic_order": "none"}, "run_times": {"this_property": ["Our DFT code, r²SCAN single point with Bader charges (24 atoms, 297 k-points): 95 s on 16 vCPUs (Intel Xeon)."]}}